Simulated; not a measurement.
{"formula": "RbNiPdF6", "space_group": "C2", "property": "Bader charges", "method": {"name": "r²SCAN+U (U = 2.4 eV on Ni), with Bader's analysis of the density", "program": "our DFT code", "known_error": "In our tests on over 100 crystals, our DFT code's and VASP's mean charges of an element differed by 0.01 e in the median, and by about 0.3 e at most, in perchlorates, where our DFT code's match a calculation with all the electrons."}, "notes": ["Sites are numbered by element in the order of the structure's list, and are given only where an element's atoms differ by 0.05 e or more.", "A Bader charge is not an oxidation state: in a salt it's usually smaller, and in an alloy it also counts how the atoms share the space.", "Our own script averages the atoms' charges, and gives any maximum of the density on a bond between two like atoms of a non-metal or metalloid to those atoms.", "The remaining notes are on the crystal's structure and ground state.", "r²SCAN+U can choose the wrong magnetic order, or give one to a crystal that really has none."], "caution": "The crystal's structure or ground state is in some doubt; see the notes after the results.", "structure": {"cell": {"a": 5.421, "b": 9.144, "c": 6.179, "beta": 90.88}, "sites": [["Rb", "2a", 0, 0, 0], ["Ni", "2b", 0, 0.6672, 0.5], ["Pd", "2b", 0, 0.3309, 0.5], ["F", "4c", 0.1382, 0.4932, 0.6722], ["F", "4c", 0.1688, 0.8067, 0.6925], ["F", "4c", 0.179, 0.1801, 0.6691]], "relaxed_in": "r²SCAN+U (U = 2.4 eV on Ni)", "starting_structure": "a calculated one from the Alexandria database"}, "values": {"mean_charges_e": {"Rb": 0.94, "Ni": 1.49, "Pd": 1.6, "F": -0.67}, "charges_of_unlike_sites_e": {"F1": -0.65, "F2": -0.72, "F3": -0.65}, "mean_basin_volumes_Å3": {"Rb": 26.8, "Ni": 9.0, "Pd": 12.6, "F": 15.3}}, "ground_state": {"method": "r²SCAN+U", "program": "our DFT code", "energy_above_hull_meV_per_atom": 68, "magnetic_order": "ferromagnetic", "kind_of_order_is_decided_in_this_method": false}, "notes_on_the_results": {"notes": ["The basins leave out 9% of the cell, where the density is under 0.001 electrons per bohr³.", "The remaining notes are on the crystal's structure and ground state.", "The magnetic order is undecided, since the lowest states are too close to rank with confidence.", "The crystal has moments on Pd, which has no U, and in our tests on such compounds the gap in r²SCAN+U was typically a third of HSE06's."]}, "run_times": {"this_property": ["Our DFT code, r²SCAN+U single point with Bader charges (9 atoms, 240 k-points, spin-polarised): 30 s on 16 vCPUs (Intel Xeon)."]}}